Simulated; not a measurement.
{"subject": "A step of wet etching: the Si–Si bond of SiH(SiH₃)F–SiH₃, attacked in water by H₂O₂ with HF, as an oxidant, with 3 further water molecules", "context": "The cluster is a free molecule that stands for one site of silicon, with no lattice to hold it. The etchant is met in mixtures of HF and H₂O₂. Clusters and etchants are crossed systematically, so this needn't be a workable etch, and one step's rate isn't a film's etch rate.", "cluster_smiles": "F[SiH:1]([SiH3])[SiH3:2]", "etchant_smiles": "[OH:3][OH:4].F", "numbered_atoms": "1 is the centre, 2 leaves it, and 3 or an atom like it attacks, and parts from 4. Protons on N, O, S and halogens are free to move, so the names are of the starting forms.", "total_charge": 0, "method": {"search": "A learned potential (OrbMol-v2), with a correction for the solvent that we fitted to DFT, searched at random for the complexes, intermediates and saddles, with protons passing directly or by way of the other molecules. It kept only paths on which the named etchant breaks the named bond, though a water may bind the centre too, and which leave the cluster's other bonds whole. So an attack by another of the molecules, on another bond or on a capping group may be faster. Most of that search ran on a quicker network that we taught to copy the potential, which then refined the lowest. All structures are closed shells, so no path by way of radicals, or of the solid's own electrons and holes, was searched.", "structures_and_vibrations": "B3LYP-D4 in PySCF, in a C-PCM continuum of water with SMD's radii (but at least 2 Å for metals), then converged the lowest candidates, followed each saddle downhill to both its ends by relaxations in short steps, and gave the vibrations, by differences of its forces. Its basis is def2-SVP on H to F, and def2-TZVP on heavier atoms without the main groups' f functions, with diffuse functions on N, chalcogens and halogens. Every structure, vibration and energy here is from DFT or beyond. ", "energies": "Final energies are single points by PySCF, in the def2-TZVPD basis with density fitting, in SMD's continuum of water at 25 °C, with SMD18's radii for Br and I and at least 2 Å for each metal. Elements past Kr have def2's scalar-relativistic core potentials, and there is no other relativity, no spin–orbit coupling and no counterpoise correction. The second continuum is C-PCM, with 1.2 times the van der Waals radii (1.32 Å for H, and at least 2.4 Å for metals) and no surface tensions. The values in a vacuum are on the same structures. There most ions with two or more negative charges don't bind their last electrons, which only the basis holds in. CCSD(T) is a composite estimate of its basis limit in a vacuum, with ωB97M-V's solvation energy added: Hartree–Fock in quadruple zeta, MP2's correlation extrapolated from triple and quadruple zeta (both by PySCF), and Psi4's DLPNO-CCSD(T) less its local MP2 in triple zeta, with its normal cut-offs, but for a tight one on pairs and looser ones on triples. The bases are jun-cc-pV(n+d)Z for H, B to F and Al to Cl, cc-pwCVnZ for the d block, and aug-cc-pwCVnZ less its highest diffuse shell for the heavier p block, with core potentials from Cu on. The d block's outer cores and the heavier p block's d shells are correlated, and other cores are frozen. On 14 small reactions of ours, the local approximation was 0.014 eV (0.6% of their mean size) from canonical CCSD(T) on average, and at most 0.04 eV (3%), and bound every complex a little too weakly.", "charges_and_bond_orders": "Charges, Wiberg's bond orders (both in intrinsic atomic orbitals) and frontier levels are ωB97M-V's in SMD. Atoms are numbered by their lines in that point's own structure, and angles are in degrees.", "free_energies": "A free energy adds to each method's energy the zero-point and thermal terms of a rigid rotor and harmonic oscillator, with Grimme's free-rotor entropy for soft modes, at 1 mol/L. Each state is the lowest arrangement that was found for it, with no symmetry number or entropy of conformers, so values are for one bond. Changes of conformer and of hydrogen bonds, the moves of protons away from an intermediate's centre or within the reactants' and products' complexes, and a metal's uptake of water are all taken to be fast.", "barriers_and_rates": "The barrier is the largest rise in free energy along the path, from the separate reactants, their complex, or any intermediate that is reached before that rise's top. B3LYP-D4, with estimated thermal terms, judges which minima off the path are so reached. But where such a minimum seemed deep enough to raise the barrier, and its way in lay within about 30 kJ/mol of that top, ωB97M-V at 25 °C settles it for all methods. Every method's barrier is along the path that is lowest by ωB97M-V, which needn't be its own lowest. Rates are Eyring's, with no tunnelling or recrossing. The continuum is that of pure water at 25 °C at every temperature, which is a rough stand-in for a hot or concentrated bath, and its own entropy is counted in the energy. Bringing molecules together costs a gas's entropy here, so a barrier from the separate reactants probably grows too fast with temperature, by roughly 15 kJ/mol in 100 K, and these rates give no reliable activation energy."}, "known_errors": "These calculations missed their check against measurements, in every method. On 31 measured rates of molecules in water, ωB97M-V's barriers are 13 kJ/mol (17%) off on average, which is over a hundredfold in rate. It orders 49 of 53 clearly different pairs of molecules' rates rightly, but its differences are about as far off as the measured ones are large. Against 19 etch rates of Si, Ge and their compounds, each taken as one site's barrier, it's 27 kJ/mol (30%) off, and orders only 16 of 21 clear pairs rightly, so it doesn't predict selectivities. Its 22 activation energies are 30 kJ/mol (51%) too low on average. No molecule tested an oxidation, fluoride's attack on Si, or any bond of Si or Ge but Si–O, and nothing tested HfO₂, ZrO₂, a low-k film or any III–V compound but AlN. For Si–Si and Si–H bonds, ωB97M-V's barriers are 4 kJ/mol (5%) off on average against five etch rates of silicon, in baths with no oxidant. In our oxidations by peroxides, ωB97M-V is on average 14 kJ/mol (about 12% of the barrier) above CCSD(T) at 100 highest saddles whose O–O is over 1.7 Å, by up to 49, but on average level with it at 292 shorter ones. So a barrier with a long O–O is probably too high, and its choice between two mechanisms with unlike O–O lengths is unreliable. The products' complex is the lowest oxidised form that was found, which may lie further steps beyond the last saddle. In our own tests, three new searches in place of the one, with an earlier and less thorough way of following them up, moved 102 barriers by 4 kJ/mol (6%) on average, 13 of them by over 10, and by at most 26. Converging and vibrating the structures again in a triple-zeta basis on every atom moved 21 smaller cases' barriers by 1.2 kJ/mol (1.4%) on average, and by at most 4. The forces leave out the grid's response. Adding it, on a finer grid, moved 34 structures' free energies by 0.3 kJ/mol on average (0.4% of a typical barrier), and by at most 3.", "separate_reactants": {"about": "The zero of every level is the cluster alone at 1 mol/L, and the etchant together with its waters at 1 mol/L, each in the continuum. That leaves out the coming together of HF and H₂O₂ from a dilute bath, whose free energy is +10 kJ/mol by ωB97M-V at 1 mol/L, from three waters round each.", "cluster": {"centre": "Si2", "centre's_charge": 0.74, "centre's_neighbours": [{"atoms": "Si2–Si4", "group": "SiH₃, which leaves", "length_ang": 2.352, "bond_order": 0.97, "charge": 0.37}, {"atoms": "Si2–F1", "group": "F", "length_ang": 1.648, "bond_order": 0.59, "charge": -0.6, "hydrogen_bonds_accepted": 0, "angle_from_the_leaving_atom": 108}, {"atoms": "Si2–Si3", "group": "SiH₃", "length_ang": 2.352, "bond_order": 0.97, "charge": 0.37, "angle_from_the_leaving_atom": 114}, {"atoms": "Si2–H5", "group": "H", "length_ang": 1.486, "bond_order": 0.92, "charge": -0.14, "angle_from_the_leaving_atom": 110}], "highest_filled_eV": -9.706, "lowest_empty_eV": 0.716}, "etchant_with_its_waters": {"molecules": "H₂O₂ + HF + 3 H₂O", "highest_filled_eV": -10.851}}, "mechanism": "oxidation in several steps", "lowest_path_found": [{"point": "the reactants' complex", "molecules": "Si₃H₇F + H₂O₂ + HF + 3 H₂O", "free_energy_at_25_C_kJ_per_mol": {"ωB97M-V": 19.3, "PBE0-D3(BJ)": 22.1, "r²SCAN-D4": 21.7, "LC-ωPBE-D3(BJ)": 19.1, "CCSD(T)": 25.5, "ωB97M-V in C-PCM": 21.5}, "energy_without_thermal_terms_by_ωB97M-V_kJ_per_mol": -26.6, "centre": "Si2", "centre's_charge": 0.73, "centre's_neighbours": [{"atoms": "Si2–Si4", "group": "SiH₃, which leaves", "length_ang": 2.353, "bond_order": 0.97, "charge": 0.37}, {"atoms": "Si2–F1", "group": "F", "length_ang": 1.668, "bond_order": 0.55, "charge": -0.62, "hydrogen_bonds_accepted": 0, "angle_from_the_leaving_atom": 105}, {"atoms": "Si2–Si3", "group": "SiH₃", "length_ang": 2.351, "bond_order": 0.97, "charge": 0.37, "angle_from_the_leaving_atom": 116}, {"atoms": "Si2–H11", "group": "H", "length_ang": 1.481, "bond_order": 0.92, "charge": -0.14, "angle_from_the_leaving_atom": 114}], "imaginary_modes_counted_as_real_per_cm": ["114i"]}, {"point": "saddle 1", "what": "Between the two ends of its descents, Si2–O6 forms and H19 moves from O6 to O8.", "unstable_mode_per_cm": "434i", "that_mode_mostly_changes": ["O6–H19", "O8–H19"], "free_energy_at_25_C_kJ_per_mol": {"ωB97M-V": 40.8, "PBE0-D3(BJ)": 40.4, "r²SCAN-D4": 33.9, "LC-ωPBE-D3(BJ)": 38.2, "CCSD(T)": 51.8, "ωB97M-V in C-PCM": 48.5}, "energy_without_thermal_terms_by_ωB97M-V_kJ_per_mol": 0.8, "note": "By ωB97M-V, with the thermal terms, it lies under a neighbouring minimum, and so is no barrier from that side.", "centre": "Si2", "centre's_charge": 0.72, "centre's_neighbours": [{"atoms": "Si2–Si4", "group": "SiH₃, which leaves", "length_ang": 2.352, "bond_order": 0.97, "charge": 0.37}, {"atoms": "Si2–F1", "group": "F", "length_ang": 1.684, "bond_order": 0.52, "charge": -0.63, "hydrogen_bonds_accepted": 0, "angle_from_the_leaving_atom": 101}, {"atoms": "Si2–Si3", "group": "SiH₃", "length_ang": 2.353, "bond_order": 0.97, "charge": 0.36, "angle_from_the_leaving_atom": 118}, {"atoms": "Si2–O6", "group": "O(O)", "length_ang": 2.469, "bond_order": 0.15, "charge": -0.41, "hydrogen_bonds_accepted": 2, "angle_from_the_leaving_atom": 82}, {"atoms": "Si2–H11", "group": "H", "length_ang": 1.479, "bond_order": 0.92, "charge": -0.14, "angle_from_the_leaving_atom": 117}], "other_changing_bonds": [{"atoms": "O6–H19", "length_ang": 1.265, "bond_order": 0.37}, {"atoms": "O8–H19", "length_ang": 1.159, "bond_order": 0.47}]}, {"point": "intermediate 1", "what": "an adduct", "molecules": "Si₃H₈O₂F⁻ + HF + H₃O⁺ + 2 H₂O", "free_energy_at_25_C_kJ_per_mol": {"ωB97M-V": 42.4, "PBE0-D3(BJ)": 42.6, "r²SCAN-D4": 36.1, "LC-ωPBE-D3(BJ)": 40.5, "CCSD(T)": 55.2, "ωB97M-V in C-PCM": 53.7}, "energy_without_thermal_terms_by_ωB97M-V_kJ_per_mol": -9.3, "centre": "Si2", "centre's_charge": 0.73, "centre's_neighbours": [{"atoms": "Si2–Si4", "group": "SiH₃, which leaves", "length_ang": 2.352, "bond_order": 0.96, "charge": 0.35}, {"atoms": "Si2–F1", "group": "F", "length_ang": 1.733, "bond_order": 0.45, "charge": -0.66, "hydrogen_bonds_accepted": 0, "angle_from_the_leaving_atom": 95}, {"atoms": "Si2–Si3", "group": "SiH₃", "length_ang": 2.359, "bond_order": 0.95, "charge": 0.34, "angle_from_the_leaving_atom": 120}, {"atoms": "Si2–O6", "group": "O(O)", "length_ang": 2.058, "bond_order": 0.32, "charge": -0.45, "hydrogen_bonds_accepted": 2, "angle_from_the_leaving_atom": 89}, {"atoms": "Si2–H11", "group": "H", "length_ang": 1.487, "bond_order": 0.91, "charge": -0.17, "angle_from_the_leaving_atom": 118}], "imaginary_modes_counted_as_real_per_cm": ["46i"]}, {"point": "saddle 2", "what": "Between the two ends of its descents, Si2–O5 forms, Si4–O6 forms, Si2–Si4 breaks and O5–O6 breaks.", "unstable_mode_per_cm": "444i", "that_mode_mostly_changes": ["O5–O6", "Si4–O6"], "free_energy_at_25_C_kJ_per_mol": {"ωB97M-V": 81.2, "PBE0-D3(BJ)": 73.8, "r²SCAN-D4": 46.2, "LC-ωPBE-D3(BJ)": 97.8, "CCSD(T)": 87.6, "ωB97M-V in C-PCM": 91.2}, "energy_without_thermal_terms_by_ωB97M-V_kJ_per_mol": 28.6, "centre": "Si2", "centre's_charge": 0.86, "centre's_neighbours": [{"atoms": "Si2–Si4", "group": "SiH₃, which leaves", "length_ang": 2.423, "bond_order": 0.77, "charge": 0.37}, {"atoms": "Si2–F1", "group": "F", "length_ang": 1.742, "bond_order": 0.43, "charge": -0.66, "hydrogen_bonds_accepted": 0, "angle_from_the_leaving_atom": 87}, {"atoms": "Si2–Si3", "group": "SiH₃", "length_ang": 2.354, "bond_order": 0.95, "charge": 0.33, "angle_from_the_leaving_atom": 119}, {"atoms": "Si2–O5", "group": "OH₂(O)", "length_ang": 2.898, "bond_order": 0.05, "charge": -0.37, "hydrogen_bonds_accepted": 0, "angle_from_the_leaving_atom": 105}, {"atoms": "Si2–O6", "group": "O(O)", "length_ang": 1.813, "bond_order": 0.51, "charge": -0.52, "hydrogen_bonds_accepted": 1, "angle_from_the_leaving_atom": 75}, {"atoms": "Si2–H11", "group": "H", "length_ang": 1.487, "bond_order": 0.89, "charge": -0.18, "angle_from_the_leaving_atom": 123}], "other_changing_bonds": [{"atoms": "Si4–O6", "length_ang": 2.612, "bond_order": 0.14}, {"atoms": "O5–O6", "length_ang": 1.61, "bond_order": 0.78}]}, {"point": "the products' complex", "molecules": "Si₃H₇OF₂⁻ + H₃O⁺ + 3 H₂O", "free_energy_at_25_C_kJ_per_mol": {"ωB97M-V": -514.9, "PBE0-D3(BJ)": -485.7, "r²SCAN-D4": -506.0, "LC-ωPBE-D3(BJ)": -502.4, "CCSD(T)": -512.2, "ωB97M-V in C-PCM": -508.0}, "energy_without_thermal_terms_by_ωB97M-V_kJ_per_mol": -581.6, "centre": "Si2", "centre's_charge": 1.29, "centre's_neighbours": [{"atoms": "Si2–Si4", "group": "SiH₃(O), which leaves", "length_ang": 3.031, "bond_order": 0, "charge": 1.01}, {"atoms": "Si2–F1", "group": "F", "length_ang": 1.742, "bond_order": 0.46, "charge": -0.65, "hydrogen_bonds_accepted": 0}, {"atoms": "Si2–Si3", "group": "SiH₃", "length_ang": 2.351, "bond_order": 0.92, "charge": 0.31}, {"atoms": "Si2–O6", "group": "O(Si)", "length_ang": 1.706, "bond_order": 0.64, "charge": -0.98, "hydrogen_bonds_accepted": 1}, {"atoms": "Si2–F7", "group": "F", "length_ang": 1.815, "bond_order": 0.39, "charge": -0.61, "hydrogen_bonds_accepted": 2}, {"atoms": "Si2–H11", "group": "H", "length_ang": 1.482, "bond_order": 0.86, "charge": -0.21}]}], "barrier": {"at_25_C_kJ_per_mol": {"ωB97M-V": 81.2, "PBE0-D3(BJ)": 73.8, "r²SCAN-D4": 46.2, "LC-ωPBE-D3(BJ)": 97.8, "CCSD(T)": 87.6, "ωB97M-V in C-PCM": 91.2}, "range_over_the_methods_kJ_per_mol": 51.6, "that_range_as_percent_of_ωB97M-V's_barrier": 64, "by_ωB97M-V_it_runs": "from the separate reactants to saddle 2", "its_parts_by_ωB97M-V_kJ_per_mol": {"energy_in_a_vacuum": 59.9, "the_continuum": -31.4, "zero_point_energy": 0.9, "thermal_enthalpy": 0.3, "minus_T_times_entropy": 51.3}, "the_same_rise_by_the_structures'_B3LYP-D4_kJ_per_mol": 73.8}, "rates": [{"celsius": 25, "barrier_by_ωB97M-V_kJ_per_mol": 81.2, "log10_of_the_rate_per_second_with_1_mol_per_L_of_etchant_with_its_parts_together": {"ωB97M-V": -1.4, "PBE0-D3(BJ)": -0.1, "r²SCAN-D4": 4.7, "LC-ωPBE-D3(BJ)": -4.3, "CCSD(T)": -2.6, "ωB97M-V in C-PCM": -3.2}}, {"celsius": 80, "barrier_by_ωB97M-V_kJ_per_mol": 91.1, "log10_of_the_rate_per_second_with_1_mol_per_L_of_etchant_with_its_parts_together": {"ωB97M-V": -0.6, "PBE0-D3(BJ)": 0.5, "r²SCAN-D4": 4.5, "LC-ωPBE-D3(BJ)": -3.1, "CCSD(T)": -1.6, "ωB97M-V in C-PCM": -2.1}}], "net_reaction": {"about": "That bond's reaction with the neutral reagent, between separate molecules in the continuum with no explicit water, each at 1 mol/L but for water, which is pure. The path's own products may differ from these, as by taking up water. Against eight measured equilibria, ωB97M-V's net reactions are 28 kJ/mol (109%) too favourable for the four in which HF replaces a borate's OH, and 6 (47%) off on average for the rest.", "smiles": "F[SiH]([SiH3])[SiH3] + OO >> F[SiH]([SiH3])O[SiH3] + O", "free_energy_at_25_C_kJ_per_mol": {"ωB97M-V": -527.6, "PBE0-D3(BJ)": -500.8, "r²SCAN-D4": -515.2, "LC-ωPBE-D3(BJ)": -516.3, "CCSD(T)": -537.2, "ωB97M-V in C-PCM": -529.8}, "energy_without_thermal_terms_by_ωB97M-V_kJ_per_mol": -545.0}, "starts_in_the_search": 8590, "doubts": ["Some of these results are doubtful; see the notes after them."], "series": ["Si(SiH₃)–SiH₃, with H or F on the centre, in which what changes is the number of F groups on the centre", "SiH(SiH₃)F–SiH₃ with each etchant"], "structures_ang": {"the separate cluster": ["F -0.343 1.756 -1.430", "Si 0.253 0.349 -0.811", "Si -1.535 -1.158 -0.560", "Si 1.355 0.847 1.206", "H 1.220 -0.153 -1.822", "H -0.989 -2.445 -0.057", "H -2.519 -0.628 0.420", "H -2.216 -1.387 -1.861", "H 1.949 -0.410 1.734", "H 0.391 1.387 2.200", "H 2.435 1.843 0.982"], "the reactants' complex": ["F -0.555 0.915 -4.074", "Si -0.344 0.759 -2.426", "Si -0.180 -1.556 -2.053", "Si -2.225 1.815 -1.487", "O 1.444 0.554 0.515", "O 0.066 0.683 0.142", "F 0.324 -2.931 2.403", "O 1.748 2.518 2.281", "O 2.187 -1.935 1.249", "O -1.306 -0.797 1.847", "H 0.924 1.491 -2.204", "H -0.410 -2.302 -3.321", "H 1.166 -1.922 -1.540", "H -1.199 -1.997 -1.066", "H -2.787 0.999 -0.380", "H -3.283 1.983 -2.521", "H -1.876 3.159 -0.956", "H 1.564 1.290 1.185", "H -0.426 0.091 0.792", "H 1.129 -2.534 1.903", "H 1.087 2.471 2.990", "H 1.599 3.382 1.864", "H 2.366 -2.403 0.417", "H 1.907 -1.019 0.980", "H -0.817 -1.616 2.076", "H -2.103 -1.100 1.385"], "saddle 1": ["F 1.382 -1.370 -3.381", "Si 0.858 -1.217 -1.788", "Si -0.926 0.283 -2.116", "Si 2.805 -0.395 -0.756", "O 0.850 -2.092 1.295", "O 0.027 -1.180 0.536", "F -2.275 -1.858 0.727", "O -0.125 0.884 1.790", "O 0.514 2.971 0.283", "O -2.742 0.555 2.081", "H 0.496 -2.621 -1.499", "H -1.930 -0.336 -3.025", "H -1.610 0.694 -0.868", "H -0.398 1.502 -2.787", "H 3.635 -1.493 -0.193", "H 3.624 0.306 -1.783", "H 2.500 0.573 0.327", "H 0.381 -2.162 2.147", "H 0.018 -0.087 1.173", "H -1.279 -1.612 0.625", "H 0.089 1.674 1.210", "H -1.113 0.893 1.971", "H -0.207 3.267 -0.295", "H 1.236 2.739 -0.323", "H -2.760 -0.330 1.659", "H -3.049 0.409 2.989"], "intermediate 1": ["F 1.722 -1.791 -2.685", "Si 0.897 -1.468 -1.196", "Si -0.546 0.094 -2.216", "Si 2.817 -0.711 -0.067", "O 0.314 -2.026 1.586", "O -0.181 -1.168 0.531", "F -2.586 -1.426 0.569", "O -0.353 1.153 1.625", "O 0.723 2.947 0.112", "O -2.917 1.164 1.493", "H 0.475 -2.881 -1.001", "H -1.502 0.772 -1.304", "H 0.283 1.146 -2.867", "H -1.333 -0.575 -3.289", "H 3.675 -1.844 0.383", "H 3.646 0.110 -0.993", "H 2.512 0.127 1.123", "H 0.151 -2.921 1.231", "H -0.191 0.235 1.201", "H -1.566 -1.348 0.536", "H 0.058 1.858 1.010", "H -1.374 1.258 1.618", "H 1.520 2.616 -0.333", "H 0.137 3.235 -0.608", "H -3.365 1.205 2.353", "H -3.016 0.236 1.190"], "saddle 2": ["F 3.163 2.091 0.992", "Si 1.641 1.451 0.436", "Si 0.664 1.492 2.576", "Si 2.886 -0.510 -0.254", "O -1.030 1.018 -0.602", "O 0.437 0.386 -0.403", "F -1.397 -2.550 -2.293", "O -2.547 -0.384 1.006", "O -0.657 -2.127 -0.050", "O -1.616 0.097 -2.877", "H 1.381 2.612 -0.456", "H -0.818 1.347 2.565", "H 1.203 0.369 3.397", "H 0.984 2.752 3.305", "H 3.832 -0.050 -1.309", "H 3.684 -0.935 0.929", "H 2.189 -1.712 -0.775", "H -1.267 0.661 -1.560", "H -1.081 -2.398 -1.315", "H -1.620 0.502 0.048", "H -2.518 -0.089 1.931", "H -3.487 -0.393 0.760", "H -1.431 -1.773 0.440", "H -0.086 -1.327 -0.147", "H -1.543 -0.881 -2.793", "H -0.965 0.351 -3.551"], "the products' complex": ["F 2.084 0.930 -2.298", "Si 1.012 1.120 -0.938", "Si -0.515 2.447 -2.137", "Si 1.502 -1.759 -1.748", "O -1.285 -1.581 0.476", "O 0.727 -0.560 -0.882", "F -0.068 1.338 0.503", "O -0.310 -2.031 2.760", "O -2.647 0.561 0.860", "O 0.683 0.458 2.972", "H 2.126 1.615 -0.096", "H -1.902 1.925 -1.973", "H -0.234 2.528 -3.597", "H -0.517 3.842 -1.609", "H 2.964 -1.727 -1.517", "H 0.951 -3.029 -1.219", "H 1.206 -1.668 -3.195", "H -0.894 -1.826 1.414", "H -0.521 -1.173 -0.045", "H -1.831 1.089 0.723", "H 0.395 -2.698 2.741", "H 0.144 -1.158 2.920", "H -1.943 -0.809 0.623", "H -3.237 0.808 0.131", "H 0.463 0.817 2.084", "H 1.646 0.545 3.047"]}, "notes_on_the_results": {"doubts": ["For the reactants' complex: a further imaginary mode of 114i cm⁻¹ remained, though it was pushed along that mode and relaxed again."]}, "run_times": ["search by a learned potential (OrbMol-v2) plus a model of solvation (26 atoms): 794 s on 32 vCPUs (AMD EPYC).", "convergence of saddles, with the descents to their ends, by B3LYP-D4 in C-PCM water, in PySCF, 4 runs (26 atoms): 785 to 1,653 s each on 8 vCPUs (AMD EPYC).", "relaxation of the lowest candidates by B3LYP-D4 in C-PCM water, in PySCF, 5 runs (26 atoms): 75 to 693 s each on 8 vCPUs (AMD EPYC, Intel Xeon).", "vibrations by B3LYP-D4 in C-PCM water, in PySCF, 5 runs (26 atoms): 712 to 974 s each on 16 vCPUs (AMD EPYC).", "def2-TZVPD single points in PySCF, in four functionals in SMD water, and in ωB97M-V also in C-PCM and a vacuum, 14 runs (3 to 26 atoms): 18 to 1,247 s each on 4 vCPUs (AMD EPYC, Intel Xeon).", "search by a learned potential (OrbMol-v2) plus a model of solvation, 3 runs (11 to 15 atoms): 21 to 381 s each on 16 vCPUs (AMD EPYC).", "relaxation of the lowest candidates by B3LYP-D4 in C-PCM water, in PySCF, 5 runs (3 to 15 atoms): 17 to 185 s each on 4 vCPUs (AMD EPYC).", "vibrations by B3LYP-D4 in C-PCM water, in PySCF, 5 runs (3 to 15 atoms): 7 to 336 s each on 4 vCPUs (AMD EPYC).", "search by a learned potential (OrbMol-v2) plus a model of solvation, 2 runs (3 to 4 atoms): 10 to 60 s each on 4 vCPUs (AMD EPYC)."]}